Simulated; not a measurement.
{"formula": "Cu2Ge3O8", "space_group": "C2/m", "property": "phonon spectrum", "method": {"name": "harmonic phonons by finite displacements in r²SCAN", "program": "The DFT code for the forces and phonopy 4.13 for the interpolation, with our own scripts for the force constants and sums", "known_error": "In our tests of r²SCAN on magnetic insulators, mostly with a U, the highest optical frequency at Γ, without any longitudinal shift, was typically 1% from the measured one and at worst 35% (17 crystals), and the entropy, which lacks the spins' part, up to 22% too low (4)."}, "notes": ["The force constants are from frozen waves at 8 distinct wavevectors, on a superlattice that is at least 9 Å across.", "Its magnetic state has less symmetry than its space group, as has any distortion that comes with it, which can split modes, and where it makes two kinds of one named point, the softer is listed.", "The LO–TO splitting is from Born charges and ε∞ found by perturbation theory with PBEsol+U, on the crystal as relaxed in PBEsol+U, with a U of 7 eV on Cu, so the longitudinal modes and the highest frequency are less sure than the rest.", "On a superlattice under 10 Å across the displacements may be off by 5% or more, since it has few of the long waves on which they rest.", "The sums over the modes are given whether or not the crystal survives to each temperature, and leave out anharmonicity, thermal expansion and the spins' part.", "An instability between the calculated wavevectors could be missed, as could a weak one to a uniform strain.", "The Debye temperature is that of a Debye spectrum with the same mean frequency, and can lie far from the usual one, which rests on the sound waves.", "The dispersion's lines are in the reciprocal axes of the conventional cell, and run from Γ up to the wave that doubles the primitive cell. A point with * is interpolated, which is least sure for the lowest branches, and can make a real mode imaginary. At ζ = 0 the longitudinal modes have their shift for that direction. On a superlattice under 10 Å across, a low mode with * can be off by half or more, as one was in our test of HfVGe. The moments make some equivalent directions unlike. Each line is only one of those, and its indices don't say which.", "Wavevectors q are in the reciprocal axes of the conventional cell.", "The remaining notes are on the crystal's structure and ground state.", "r²SCAN can choose the wrong magnetic order, or give one to a crystal that really has none."], "caution": "The crystal's structure or ground state is in some doubt; see the notes after the results.", "structure": {"cell": {"a": 9.783, "b": 5.63, "c": 4.956, "beta": 101.15}, "sites": [["Cu", "4i", 0.2806, 0, 0.9314], ["Ge", "2a", 0, 0, 0], ["Ge", "4h", 0, 0.2616, 0.5], ["O", "4i", 0.0962, 0, 0.3633], ["O", "4i", 0.3954, 0, 0.6084], ["O", "8j", 0.1169, 0.2269, 0.868]], "relaxed_in": "r²SCAN", "starting_structure": "a calculated one from the Alexandria database"}, "values": {"has_imaginary_modes": false, "highest_frequency_cm-1": 750, "optical_frequencies_at_gamma_cm-1": [150, 153, 157, 160, 181, 200, 205, 248, 257, 268, 275, 307, 330, 362, 388, 391, 404, 427, 441, 444, 446, 461, 470, 513, 521, 536, 562, 567, 605, 635, 641, 643, 658, 689, 693, 736], "frequencies_at_zone_boundary_cm-1": {"q = (1, 0, 0)": [72, 80, 125, 138, 139, 166, 170, 181, 202, 221, 223, 228, 271, 280, 319, 346, 372, 378, 393, 401, 442, 445, 450, 461, 463, 466, 496, 510, 550, 580, 586, 594, 624, 637, 666, 689, 693, 721, 739], "q = (1, 0, 1/2)": [87, 114, 133, 139, 156, 162, 162, 170, 204, 212, 224, 266, 278, 292, 302, 335, 359, 366, 376, 408, 412, 437, 457, 461, 471, 480, 499, 548, 563, 565, 582, 590, 632, 652, 665, 668, 684, 707, 750], "q = (0, 0, 1/2)": [105, 108, 132, 139, 140, 145, 158, 180, 202, 238, 244, 253, 281, 285, 295, 305, 346, 390, 400, 413, 415, 421, 443, 451, 471, 511, 531, 558, 561, 569, 574, 588, 630, 662, 668, 669, 688, 708, 737], "q = (1/2, 1/2, 0)": [105, 113, 116, 135, 135, 176, 186, 200, 212, 218, 234, 253, 258, 267, 302, 338, 349, 353, 420, 421, 426, 431, 443, 464, 468, 511, 513, 551, 563, 582, 590, 627, 628, 630, 652, 671, 690, 700, 736], "q = (1/2, 1/2, 1/2)": [115, 125, 125, 135, 160, 161, 184, 196, 211, 211, 253, 267, 272, 292, 310, 319, 337, 366, 395, 398, 407, 417, 471, 479, 495, 498, 520, 537, 541, 578, 604, 606, 629, 643, 645, 659, 701, 702, 738]}, "dispersion_cm-1": {"(ζ, 0, 0)": {"ζ = 0": [0, 0, 0, 150, 153, 158, 161, 182, 200, 205, 248, 268, 275, 286, 307, 331, 371, 388, 391, 404, 441, 444, 446, 456, 461, 470, 521, 536, 550, 562, 567, 609, 641, 643, 658, 678, 689, 713, 736], "ζ = 1/2*": [50, 53, 111, 137, 142, 159, 161, 178, 205, 207, 236, 260, 269, 283, 325, 330, 367, 371, 397, 419, 438, 447, 447, 454, 460, 469, 504, 521, 549, 574, 582, 597, 635, 639, 662, 686, 689, 717, 738], "ζ = 1": [72, 80, 125, 138, 139, 166, 170, 181, 202, 221, 223, 228, 271, 280, 319, 346, 372, 378, 393, 401, 442, 445, 450, 461, 463, 466, 496, 510, 550, 580, 586, 594, 624, 637, 666, 689, 693, 721, 739]}, "(0, ζ, 0)": {"ζ = 0": [0, 0, 0, 150, 153, 159, 162, 181, 200, 205, 249, 257, 268, 275, 307, 330, 362, 388, 391, 403, 427, 441, 444, 458, 470, 513, 521, 536, 562, 567, 605, 623, 635, 641, 643, 687, 689, 693, 736], "ζ = 1/2*": [88, 110, 121, 137, 148, 173, 176, 201, 202, 234, 240, 241, 257, 268, 305, 340, 345, 362, 405, 422, 431, 435, 452, 457, 471, 505, 529, 535, 563, 586, 598, 606, 625, 640, 662, 667, 690, 700, 737], "ζ = 1": [72, 80, 125, 138, 139, 166, 170, 181, 202, 221, 223, 228, 271, 280, 319, 346, 372, 378, 393, 401, 442, 445, 450, 461, 463, 466, 496, 510, 550, 580, 586, 594, 624, 637, 666, 689, 693, 721, 739]}, "(0, 0, ζ)": {"ζ = 0": [0, 0, 0, 150, 153, 158, 162, 181, 200, 205, 248, 263, 268, 275, 307, 346, 388, 391, 399, 404, 430, 441, 446, 461, 470, 479, 521, 536, 562, 567, 602, 615, 641, 643, 658, 662, 689, 712, 736], "ζ = 1/4*": [60, 65, 112, 145, 148, 159, 163, 181, 183, 207, 249, 264, 277, 284, 304, 323, 376, 387, 402, 404, 419, 434, 445, 457, 468, 495, 532, 536, 558, 569, 594, 599, 634, 657, 663, 665, 690, 708, 737], "ζ = 1/2": [105, 108, 132, 139, 140, 145, 158, 180, 202, 238, 244, 253, 281, 285, 295, 305, 346, 390, 400, 413, 415, 421, 443, 451, 471, 511, 531, 558, 561, 569, 574, 588, 630, 662, 668, 669, 688, 708, 737]}}, "density_of_states": {"bin_width_cm-1": 40, "percent_of_modes": [0, 1, 4, 9, 7, 6, 6, 5, 5, 5, 8, 7, 6, 5, 6, 6, 6, 5, 3]}, "mean_frequency_cm-1": 400, "mean_frequency_by_element_cm-1": {"Cu": 193, "Ge": 278, "O": 498}, "debye_temperature_of_the_mean_frequency_K": 768, "widest_gap_cm-1": 0, "zero_point_energy_meV_per_atom": 74.5, "vibrational_free_energy_meV_per_atom": {"50 K": 74, "100 K": 73, "200 K": 67, "298 K": 53, "600 K": -22, "1000 K": -177}, "vibrational_entropy_J_per_K_mol_atoms": {"50 K": 0.7, "100 K": 3.3, "200 K": 9.9, "298 K": 16.3, "600 K": 30.8, "1000 K": 42.8}, "isochoric_heat_capacity_J_per_K_mol_atoms": {"50 K": 1.9, "100 K": 6.1, "200 K": 13.6, "298 K": 18.0, "600 K": 22.8, "1000 K": 24.1}, "isochoric_specific_heat_at_298_K_J_per_g_K": 0.496, "mean_on_site_force_constant_N_per_m": {"Cu": 166, "Ge": 434, "O": 256}, "rms_displacement_along_one_axis_at_298_K_Å": {"Cu": 0.072, "Ge": 0.059, "O": 0.068}, "rms_displacement_along_one_axis_at_0_K_Å": {"Cu": 0.04, "Ge": 0.034, "O": 0.05}, "rms_displacement_by_axis_at_298_K_Å": {"Cu": {"a": 0.067, "b": 0.066, "c": 0.082}, "Ge": {"a": 0.067, "b": 0.053, "c": 0.056}, "O": {"a": 0.071, "b": 0.064, "c": 0.069}}}, "ground_state": {"method": "r²SCAN", "program": "dft", "energy_above_hull_meV_per_atom": 81, "magnetic_order": "antiferromagnetic"}, "notes_on_the_results": {"notes": ["The optical frequencies at Γ are without the shift of the longitudinal modes, which takes none above the highest.", "The zone's boundary is listed only where a wave doubles the cell. The softest mode there has 58% of its kinetic energy on Ge, 29% on O and 14% on Cu, and moves the atoms mostly along c.", "The spectrum has no gap wider than 6 cm⁻¹.", "The forces are those of its calculated antiferromagnetic order at 0 K.", "The remaining notes are on the crystal's structure and ground state.", "Without a U, the gap in r²SCAN of a compound with moments on an open d shell can be several times too narrow."]}, "run_times": {"this_property": ["r²SCAN single point, 190 runs (spin-polarised): from 44 s (26 atoms, 144 k-points) to 7.0 min (52 atoms, 72 k-points) on 16 vCPUs, summing to 7.5 h.", "PBEsol+U single point, 2 runs (26 atoms, 32 k-points, spin-polarised): 22 to 23 s each on 4 vCPUs (AMD EPYC).", "PBEsol+U single point (26 atoms, 160 k-points, spin-polarised): 40 s on 16 vCPUs (AMD EPYC).", "PBEsol+U search for the lowest filling of the orbitals (26 atoms, 12 k-points, spin-polarised, light settings): 58 s on 4 vCPUs (AMD EPYC).", "PBEsol+U relaxation (26 atoms, 32 k-points, spin-polarised, 6 steps): 34 s on 16 vCPUs (Intel Xeon).", "PBEsol+U single point with band energies, 2 runs (26 atoms, 160 k-points, spin-polarised): 37 s (bands at 53 k-points) and 76 s (bands at 155 k-points) on 16 vCPUs (AMD EPYC).", "PBEsol+U DFPT permittivity and Born charges with their ground state (26 atoms, 60 k-points, 144-point k-mesh for the field's response in a reduced basis, spin-polarised): 17 min on 16 vCPUs (AMD EPYC).", "phonopy, phonon spectrum and thermal properties from given force constants (13 atoms): 9 s on 4 vCPUs (AMD EPYC).", "phonopy, phonon density of states from given force constants (13 atoms): 5 s on 4 vCPUs (AMD EPYC).", "phonopy, phonon dispersion from given force constants (13 atoms): 2 s on 4 vCPUs (AMD EPYC).", "Together these used 125 vCPU-hours."]}}